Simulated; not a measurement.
{"formula": "SrTa2N4", "space_group": "Cmcm", "property": "Seebeck coefficient against doping and temperature", "of": {"carriers": "electrons"}, "method": {"name": "Boltzmann equation at a constant relaxation time, on HSE06's bands with spin–orbit coupling, as our own script fitted them to its levels and r²SCAN's", "program": "The DFT code and BoltzTraP2 26.3.1", "known_error": "In our tests on 16 doped crystals with gaps under 1 eV in r²SCAN, it missed 66 measured coefficients by 20 μV/K in the median, and nine in ten by under 70. Our checks add no k-points between the lines that a note describes, so a value can occasionally be off by several times what they show, above all where many bands cross near an edge, as in a supercell."}, "notes": ["Each mass is that of one parabolic band with as many electrons and the same conductivity or Seebeck coefficient. Those are of the electrons alone, and count the undoped crystal's own among them.", "The values without an axis are for grains of all orientations side by side.", "While one sign of carrier conducts, the coefficient depends on how the relaxation time changes with energy, and not on its length. The second set of values has scattering in proportion to the density of states, which in doped crystals missed measurements by more, nearly always falling short, and sometimes had the wrong sign.", "The highest power factor is sought among the dopings of 10¹⁷ to 10²¹ per cm³ that give the coefficient the carriers' own sign, and leave the Fermi level within 0.5 eV of the gap.", "Doping only moves the Fermi level in the static crystal's bands, which is crude at 10²¹ per cm³. Phonon drag and polarons are left out, and whether the crystal can be so doped or so heated isn't calculated."], "structure": {"cell": {"a": 3.131, "b": 10.521, "c": 10.651}, "sites": [["Sr", "4c", 0, 0.1102, 0.25], ["Ta", "8f", 0, 0.3648, 0.074], ["N", "4a", 0, 0, 0], ["N", "4c", 0, 0.4245, 0.25], ["N", "8f", 0, 0.2547, 0.6038]], "relaxed_in": "r²SCAN", "starting_structure": "a calculated one from the Alexandria database"}, "values": {"net_doping_per_cm3": [1e+18, 1e+19, 1e+20, 1e+21], "seebeck_coefficient_microvolt_per_K": {"300 K": [-402, -211, -68, null], "600 K": [-493, -297, -124, null], "900 K": [-541, -351, -168, null]}, "seebeck_coefficient_with_scattering_by_density_of_states_microvolt_per_K": {"300 K": [-359, -171, -42, null], "600 K": [-444, -250, -84, null], "900 K": [-493, -298, -119, null]}, "seebeck_coefficient_by_axis_microvolt_per_K": {"a": {"300 K": [-403, -212, -69, null], "600 K": [-494, -298, -126, null], "900 K": [-546, -354, -172, null]}, "b": {"300 K": [-403, -211, -67, null], "600 K": [-492, -296, -122, null], "900 K": [-539, -346, -162, null]}, "c": {"300 K": [null, -210, -67, null], "600 K": [-490, -295, -121, null], "900 K": [-528, -346, -162, null]}}, "conductivity_over_relaxation_time_1e18_per_ohm_m_s": {"300 K": [0.064, 0.64, 6.1, null], "600 K": [0.062, 0.62, 5.9, null], "900 K": [0.061, 0.6, 5.8, null]}, "conductivity_over_relaxation_time_by_axis_1e18_per_ohm_m_s": {"a": {"300 K": [0.11, 1.1, 11, null], "600 K": [0.11, 1.1, 10, null], "900 K": [0.11, 1.0, 10, null]}, "b": {"300 K": [0.049, 0.49, 4.6, null], "600 K": [0.047, 0.47, 4.5, null], "900 K": [0.045, 0.45, 4.3, null]}, "c": {"300 K": [null, 0.33, 3.0, null], "600 K": [0.031, 0.31, 2.9, null], "900 K": [0.03, 0.3, 2.8, null]}}, "undoped_seebeck_coefficient_microvolt_per_K": {"600 K": -458, "900 K": -357}, "undoped_seebeck_coefficient_with_scattering_by_density_of_states_microvolt_per_K": {"600 K": -956, "900 K": -656}, "undoped_seebeck_coefficient_by_axis_microvolt_per_K": {"a": {"600 K": -691, "900 K": -486}, "b": {"600 K": -637, "900 K": -456}, "c": {"600 K": null, "900 K": null}}, "undoped_conductivity_over_relaxation_time_1e18_per_ohm_m_s": {"600 K": 9.8e-05, "900 K": 0.008}, "undoped_conductivity_over_relaxation_time_by_axis_1e18_per_ohm_m_s": {"a": {"600 K": 0.00015, "900 K": 0.013}, "b": {"600 K": 6.7e-05, "900 K": 0.0055}, "c": {"600 K": 7.6e-05, "900 K": 0.0057}}, "undoped_carriers_of_each_sign_per_cm3": {"600 K": 1200000000000000.0, "900 K": 1e+17}, "fermi_level_above_the_conduction_band_bottom_eV": {"300 K": [-0.06, 0.01, 0.15, null], "600 K": [-0.17, -0.04, 0.14, null], "900 K": [-0.3, -0.12, 0.11, null]}, "conductivity_mass_in_electron_masses": {"300 K": [0.44, 0.44, 0.46, null], "600 K": [0.45, 0.46, 0.47, null], "900 K": [0.47, 0.47, 0.49, null]}, "seebeck_mass_in_electron_masses": {"300 K": [0.49, 0.49, 0.5, null], "600 K": [0.5, 0.5, 0.51, null], "900 K": [0.51, 0.51, 0.52, null]}, "highest_power_factor_over_relaxation_time_1e10_W_per_m_K2_s": {"300 K": 3.3, "600 K": 9.2, "900 K": 17}, "doping_at_that_power_factor_per_cm3": {"300 K": 3e+19, "600 K": 9e+19, "900 K": 2e+20}, "seebeck_coefficient_at_that_power_factor_microvolt_per_K": {"300 K": -131, "600 K": -131, "900 K": -132}, "gap_of_these_bands_eV": 1.15}, "ground_state": {"method": "r²SCAN", "program": "dft", "energy_above_hull_meV_per_atom": 3, "magnetic_order": "none"}, "notes_on_the_results": {"notes": ["The bands are r²SCAN's, corrected by a fit to HSE06's own levels at 41 k-points. Near the edges the fit misses a point that is left out of it by about 2 meV, on average.", "The bands have a gap of 1.15 eV, against a gap of 0.61 eV in r²SCAN with spin–orbit coupling.", "Within 0.3 eV of their bottom, the conduction bands have minima at the zone-boundary point k = (0, 1, 0) (one valley). Here k is in the reciprocal axes of the conventional cell. Valleys with a barrier of under 15 meV between them count as one. Where two bands cross, the interpolation can make the crossing look like a valley.", "The sums count the calculated bands' states within 1.2 eV of the band edges, with BoltzTraP2's limit on the Fermi function's argument (fd._FD_XMAX) set to 60. For the second set, our script finds the mean squared velocity at each energy in bins of 0.005 meV, on up to eight randomly shifted k-meshes.", "BoltzTraP2 interpolated the bands from 588 k-points that symmetry leaves distinct, and misses further points near the edges by about 1 meV. The crystal's lattice planes lie up to 10.7 Å apart, so each k-point near a band edge was put on a line of 12 across the zone, at right angles to those planes. As a check, the sums were repeated with lines of half as many, and with a Fourier series that is smoother from one line to the next, each time with other random shifts. That changes the given tables of Seebeck coefficients and conductivities by 5% or less, with a coefficient's size taken as at least 86 μV/K and at most 500. Any that it changes by over 5%, or doesn't give, is null, as is an axis's coefficient wherever its conductivity is. So is any mass or power factor that rests on one, or itself changes by over 10%, or whose best doping isn't settled.", "The undoped values hang on the gap, and the coefficient above all on the assumption that electrons and holes have the same relaxation time. At 600 K they hold only for a perfect crystal, since a real one's defects can outnumber so few carriers. At 300 K so few carriers cross the gap that they aren't given.", "A Seebeck coefficient is also null where the Fermi level would lie over 0.5 eV beyond the gap, which wasn't calculated.", "The remaining notes are on the crystal's structure and ground state.", "At its size, the gap in r²SCAN is typically 20 to 40% too narrow, by our tests, and can be under half the real one."]}, "run_times": {"this_property": ["r²SCAN+SOC single point with band energies, 6 runs (14 atoms, 96 k-points): from 11 s (bands at 15 k-points) to 30 s (bands at 100 k-points) on 16 vCPUs (Intel Xeon), summing to 2.0 min.", "Gaussian-process model of a hybrid's correction to the bands, 3 runs: 1 s each on 4 vCPUs (Intel Xeon), summing to 3 s.", "HSE06+SOC single point with band energies, 2 runs (14 atoms, 24 k-points, light settings): 56 s (bands at 18 k-points) and 91 s (bands at 12 k-points) on 16 vCPUs (Intel Xeon).", "r²SCAN+SOC single point with band energies, 3 runs (14 atoms, 96 k-points): from 45 s (bands at 106 k-points) to 52 s (bands at 107 k-points) on 16 vCPUs (Intel Xeon), summing to 2.4 min.", "BoltzTraP2, band interpolation and Boltzmann transport, 3 runs (14 atoms, 8 bands): from 10 s (432 irreducible k-points) to 14 s (588 irreducible k-points) on 4 vCPUs (AMD EPYC), summing to 36 s.", "BoltzTraP2, band interpolation and search for valleys (14 atoms, 8 bands, 274 irreducible k-points): 4 s on 4 vCPUs (AMD EPYC).", "Together these used 1.9 vCPU-hours."]}}